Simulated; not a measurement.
{"fragment": "C2H5", "formula": "C2H5", "covered_by": "(MeCp)*, 3 in the cell, or 1.9 a nm²", "abbreviations": {"MeCp": "methylcyclopentadienyl, C6H7"}, "face": "Rh(111)", "about": "Part of a network of reactions for the thermal atomic layer deposition of Rh on itself. The slab was cut from the crystal at rev-vdW-DF2's lattice (a = 3.811 Å), and is 6.6 Å thick, with its lowest 50% of atoms held. In rev-vdW-DF2's tests of this slab with Cl, CO and an adatom, a finer k-mesh than the energies' moved an energy of adsorption by up to 0.01 eV (0.6%), a wider cell (where the site was the same) by 0.04 eV (2.1%), and more held layers by 0.06 eV (3.0%), where the percentages are of those energies' mean size. The clean slab has no moment in rev-vdW-DF2, but r²SCAN+rVV10 has a magnetic state that is 3 meV an atom lower, which isn't used.", "method": "Plane-wave PAW DFT in our DFT code. rev-vdW-DF2 made the structures and vibrations, from starts that learned potentials proposed, and r²SCAN+rVV10, optB88-vdW and RPBE are single points on those structures. optB88-vdW is close kin to rev-vdW-DF2, so their agreement shows little. RPBE has no dispersion, so it binds large fragments too weakly, to the slab and to each other. A star marks what is adsorbed. Energies are electronic, with no zero-point energy unless they say so. PET-MAD ran with D3 dispersion. The slab is Rh100, with its lowest 50 atoms held, in a cell of 1.57 nm² by 25 Å, with a dipole correction. Its k-mesh is 2×2 shifted for structures and 3×3 for energies, which are extrapolated from a Gaussian smearing of 0.2 eV. Each energy had a search for lower electronic states. rev-vdW-DF2's also tested for a magnet, and the other methods have spin only where it found one. In a bond or a structure the slab's atoms are marked (s) and the layer's (l), and z is from the slab's highest atom under the layer alone. Atoms count as bonded within 1.22 times the sum of their covalent radii plus 0.1 Å, and hollows of different stacking aren't told apart. Wavenumbers are with the slab held still, so by the reduced mass the stretch of a bond to one of its atoms is too low, by up to about half where that atom is much the lighter. The layer is held still too, so the stretch of a heavy atom's bond to one of its light atoms can be several times too low. The layer's copies are spectators, and whatever the equation names is added to them. Every structure has that same count, which stay whole on the slab but are arranged anew, and its energy is taken against the layer alone, as its own search arranged it, which needn't be the lowest way. What is added can squeeze the spectators into the rest of a small cell, which can cost more than on a wide face at this coverage. Only a metal atom that is added, bare or in a complex, may bond to spectators, and not if one of its ligands is their like. Any other bond to one counts as another species, and so as another step. Whether such a layer would form, or last at a process's temperature, isn't tested here.", "the_layer_alone_in_rev-vdW-DF2": {"copies_by_their_bonds": {"C to 1 Rh (×5)": 3}}, "known_errors": ["Against 9 binding energies of H, O and small molecules on Ru, Rh and Ir, derived from measurements, the mean absolute error was 0.33 eV (29% of the mean size) in rev-vdW-DF2, 0.49 (43%) in r²SCAN+rVV10, 0.33 (29%) in optB88-vdW and 0.29 (25%) in RPBE. In rev-vdW-DF2, all of them were too strong. RPBE's error is mostly that of NH₃ and two alkanes, which it binds too weakly or not at all. In rev-vdW-DF2, 7 differences between them of over 0.2 eV (0.61 on average) were 25% off, and 100% had the right sign. So rev-vdW-DF2 missed our pass mark (0.2 eV and 25%, with differences under 50% off and 85% right in sign). Trends between faces are barely tested. No measured case had a halogen, a precursor or a large ligand, or was on Mo or a compound.", "That check is of clean faces. Among spectators only two values were checked, water's binding among O on Ru and CO's barrier to burning among O on Rh (with 0.44 of a layer, against the measured 0.5), and the mean absolute error was 0.18 eV (20% of the mean size) in rev-vdW-DF2, 0.33 (37%) in r²SCAN+rVV10, 0.18 (21%) in optB88-vdW and 0.27 (30%) in RPBE. These are too few for a pass.", "A lower arrangement may exist. A fragment that is no step's reactant has seldom had such a start.", "Of 161 random states and tops on covered faces, a search twice as long from another seed found one lower by over 0.1 eV for 29 (18%), by 1.12 eV at most, and only a higher one for 25. It found one for 1 of the 2 that had none.", "In 14 random cases with no spin in the narrower cells, VASP's r²SCAN+rVV10 gave the saddles' heights over their two ends within 0.008 eV of this program's on average (1.0% of their mean size), and 0.04 eV at worst."], "search": "The learned potential PET-MAD relaxed 73 starts, and then 32 changes to the lowest. Some were set aside, as it bonded to a spectator (9 starts); a spectator broke up (5 starts); it broke up (2 starts). Another learned potential relaxed the lowest again. DFT relaxed 4 of the proposed structures.", "reaction": "2 CH4(g) → C2H5* + 1.5 H2(g)", "its_energy_eV": {"covered": {"rev-vdW-DF2": 1.01, "r²SCAN+rVV10": 1.04, "optB88-vdW": 0.93, "RPBE": 1.94, "range": "1.01 eV, 82% of their mean size (0.11 eV without RPBE)", "signs": "agree"}, "clean": {"rev-vdW-DF2": 0.95, "r²SCAN+rVV10": 0.95, "optB88-vdW": 0.91, "RPBE": 1.75}}, "rise_from_the_clean_face_eV": {"rev-vdW-DF2": 0.06, "r²SCAN+rVV10": 0.09, "optB88-vdW": 0.02, "RPBE": 0.19, "range": "0.17 eV, of values near zero (0.07 eV without RPBE)", "signs": "too near zero to tell"}, "in_rev-vdW-DF2": {"bonded": "C to 1 Rh", "bonded_on_the_clean_face": "C to 1 Rh", "bonds_to_the_slab_Å": {"C1–Rh(s)": [2.1]}, "own_bonds_Å": {"C1–H2": 1.1, "C1–H3": 1.1, "C1–C4": 1.52, "C4–H5": 1.11, "C4–H6": 1.1, "C4–H7": 1.11}, "bader_charge_e": -0.16, "bader_charges_e": {"C1": -0.1, "H2": -0.01, "H3": -0.02, "C4": 0.02, "H5": -0.02, "H6": -0.01, "H7": -0.01}, "work_function_eV": {"the_layer_alone": 3.85, "with_it": 3.86}, "wavenumbers_cm-1": "56 79 91 216 252 433 601 858 902 985 1095 1188 1330 1385 1403 1410 2853 2897 2904 2929 2964", "to_the_nearest_spectators_Å": ["H2–H(l) 2.56", "H6–H(l) 2.67", "H5–H(l) 2.76"], "structure_Å": "C1 0.00 0.00 2.05; H2 -0.94 0.48 2.36; H3 -0.06 -1.07 2.31; C4 1.20 0.66 2.71; H5 2.15 0.21 2.37; H6 1.25 1.74 2.48; H7 1.15 0.55 3.81; Rh(s) -0.03 0.07 -0.04; H(l) -3.29 1.49 2.47; H(l) 3.28 3.47 2.35; H(l) 3.98 -1.87 2.46"}, "notes": ["Some of the clean face's values are from a cell of another width."], "run_times": ["a search for a fragment's layers with the learned potential PET-MAD (191 atoms): 3,828 s on 16 vCPUs (AMD EPYC).", "anneals by molecular dynamics, and relaxations with a learned potential, and not DFT (139 atoms): 109 s on one shared H100.", "relaxations with a learned potential, and not DFT, 2 runs (139 to 146 atoms): 1 to 2 s each on one shared H100.", "rev-vdW-DF2 relaxation of a slab in our DFT code, 8 runs (139 to 146 atoms): 261 to 774 s each on 16 vCPUs (AMD EPYC, Intel Xeon).", "a run of our DFT code that needed more memory (139 atoms): 1,418 s on 16 vCPUs (AMD EPYC).", "rev-vdW-DF2 single point on a slab in our DFT code, with a search for lower electronic states (139 atoms): 635 s on 32 vCPUs (AMD EPYC).", "a search for a fragment's poses with the learned potential PET-MAD (107 atoms): 349 s on 16 vCPUs (AMD EPYC).", "a search for a fragment's poses among spectators with the learned potential PET-MAD (146 atoms): 517 s on 16 vCPUs (AMD EPYC).", "rev-vdW-DF2 single point on a slab in our DFT code, with a search for lower electronic states, 3 runs (139 to 146 atoms): 92 to 1,291 s each on 16 vCPUs (AMD EPYC, Intel Xeon).", "r²SCAN+rVV10 single point on a slab in our DFT code, with a search for lower electronic states, 2 runs (139 to 146 atoms): 407 to 1,041 s each on 16 vCPUs (AMD EPYC, Intel Xeon).", "optB88-vdW single point on a slab in our DFT code, with a search for lower electronic states, 2 runs (139 to 146 atoms): 169 to 456 s each on 16 vCPUs (Intel Xeon).", "RPBE single point on a slab in our DFT code, with a search for lower electronic states, 2 runs (139 to 146 atoms): 117 to 172 s each on 16 vCPUs (AMD EPYC, Intel Xeon).", "rev-vdW-DF2 force constants of an adsorbate by finite differences in our DFT code, 2 runs (146 atoms): 639 to 1,973 s each on 16 vCPUs (AMD EPYC, Intel Xeon)."]}